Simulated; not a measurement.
{"series": "Defects between the atoms in AlP, at a charge of 0, as scatterers of heat", "what_changes": "the guest", "about": "These values are gathered from the members' own records, and the series may have further members that aren't given here. A pair of members is compared in the methods that have both. The methods disagree on it if two put it in opposite orders, each by more than any stated margin, and it's otherwise too close to tell if one is within that margin. Signs are counted likewise. A percentage is null where the mean size is within the margin. Agreement between methods doesn't show that they're right.", "quantities": [{"quantity": "the thermal resistivity that 1e20 defects per cm³ add at 300 K, in m K/kW", "methods_and_checks": ["Each value is from VASP's force constants in that method, our T-matrix for one defect, and phono3py's Boltzmann equation, with our own sum over the three lowest branches. HSE06 and PBEsol take part of their force constants from r²SCAN, so the three aren't independent. Scattering by free carriers is left out, and for dopants that give them the measured added resistivity is typically four times r²SCAN's. For other impurities r²SCAN's is typically off by a factor of 1.6, either way. Both missed our pass mark of 1.5. Defects nearly always lower the conductivity, so the tally of signs says little here."], "members": [{"member": "O", "note": "It's rough in r²SCAN, for a reason that its own record gives.", "r²SCAN": 6.56}, {"member": "Ni", "note": "It's rough in r²SCAN and HSE06, for a reason that its own record gives.", "r²SCAN": 6.1, "HSE06": 5.87, "PBEsol": 9.97}]}, {"quantity": "the fall in the conductivity, as a mean over directions, at 300 K with 1e20 defects per cm³, in per cent", "methods_and_checks": ["Each value is from VASP's force constants in that method, our T-matrix for one defect, and phono3py's Boltzmann equation, with our own sum over the three lowest branches. HSE06 and PBEsol take part of their force constants from r²SCAN, so the three aren't independent. Scattering by free carriers is left out, and for dopants that give them the measured added resistivity is typically four times r²SCAN's. For other impurities r²SCAN's is typically off by a factor of 1.6, either way. Both missed our pass mark of 1.5. Defects nearly always lower the conductivity, so the tally of signs says little here."], "members": [{"member": "O", "note": "It's rough in r²SCAN, for a reason that its own record gives.", "r²SCAN": 41.3}, {"member": "Ni", "note": "It's rough in r²SCAN and HSE06, for a reason that its own record gives.", "r²SCAN": 39.6, "HSE06": 38.5, "PBEsol": 45.7}]}]}